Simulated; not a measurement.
{"formula": "Rb4Cu3Br10", "space_group": "I4/mmm", "property": "lattice thermal conductivity", "of": {"temperature_K": 300}, "method": {"name": "harmonic phonons by finite displacements in r²SCAN+rVV10", "program": "Our DFT code for the forces and phonopy 4.13 for the interpolation, with our own scripts for the force constants and sums", "known_error": "In our tests of r²SCAN, 11 of 136 crystals with a measured structure had an imaginary mode, and in 7 crystals whose lowest mode was at 20i to 73i cm⁻¹, VASP's lay within 9 cm⁻¹ of it."}, "notes": ["The electrons are smeared by 0.15 eV, which weakens any anomaly that comes from the Fermi surface.", "The k-points can move a metal's low modes far: in our tests a denser mesh raised one by half in one metal, and made a large imaginary one real in another.", "The spectrum is that of this magnetic state, and weak moments that the real metal lacks could hide an instability.", "Wavevectors q are in the reciprocal axes of the conventional cell.", "The remaining notes are on the crystal's structure and ground state.", "Without a U, r²SCAN+rVV10 can turn an insulating oxide or halide with moments into a metal.", "r²SCAN+rVV10 can give a metal moments that are too large, or that the real one lacks, and can choose the wrong order."], "caution": "Some of these results are doubtful; see the notes after them.", "values": {"conductivity_W_per_m_K": null}, "structure": {"cell": {"a": 5.096, "c": 37.082}, "sites": [["Rb", "4e", 0, 0, 0.2999], ["Rb", "4e", 0, 0, 0.4321], ["Cu", "2a", 0, 0, 0], ["Cu", "4e", 0, 0, 0.1393], ["Br", "4c", 0, 0.5, 0], ["Br", "4e", 0, 0, 0.0685], ["Br", "4e", 0, 0, 0.2081], ["Br", "8g", 0, 0.5, 0.136]], "relaxed_in": "r²SCAN+rVV10", "starting_structure": "a calculated one from the Alexandria database"}, "ground_state": {"method": "r²SCAN+rVV10", "program": "our DFT code", "energy_above_hull_meV_per_atom": 11, "magnetic_order": "ferrimagnetic", "kind_of_order_is_decided_in_this_method": false}, "notes_on_the_results": {"notes": ["No conductivity was calculated, since the Boltzmann equation needs every phonon to be real.", "The imaginary modes weren't calculated again with more k-points, although too few can make one where the bands are steep.", "There are imaginary modes at 2 of the 4 wavevectors that were calculated. The lowest calculated mode is 85i cm⁻¹ at q = (1/2, 1/2, 0). It has 100% of its kinetic energy on Br, and moves the atoms mostly perpendicular to c. Br moves furthest. So in r²SCAN the crystal would distort at 0 K, but that functional can invent such a mode in a magnetic metal. In our test it gave a stable ferromagnet (hcp Co) a mode of about 250i cm⁻¹ in two codes, where PBEsol has a real one at 266 cm⁻¹.", "The remaining notes are on the crystal's structure and ground state.", "The magnetic order is undecided, since the lowest states are too close to rank with confidence."]}, "run_times": {"this_property": ["Our DFT code, r²SCAN+rVV10 single point, 52 runs (spin-polarised): from 17 s (17 atoms, 200 k-points) to 9.2 min (34 atoms, 100 k-points) on 16 vCPUs, summing to 3.0 h.", "phonopy, phonon spectrum and thermal properties from given force constants (17 atoms): 2 s on 4 vCPUs (AMD EPYC).", "phonopy, phonon density of states from given force constants (17 atoms): 1 s on 4 vCPUs (AMD EPYC).", "Together these used 48 vCPU-hours."]}}